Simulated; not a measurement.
{"formula": "LaZnAsO", "space_group": "P4/nmm", "property": "point defect", "of": {"defect": "Zr on La's site"}, "method": {"name": "HSE06 supercell at one k-point, with the atoms held where r²SCAN left them after a search in PBEsol, and corrected for its size", "program": "VASP 6.6.1, with our DFT code for the band gap and the permittivities, and pydefect 0.10.1 for the correction", "known_error": "Twenty donors' levels were 0.13 eV from measured ones on average, but the eight deeper than 0.1 eV were 0.3 off and the worst 1.2."}, "notes": ["Charges from +1 to −1 were calculated, in a supercell of 64 atoms whose images lie 11.6 Å apart. There, at one mean-value k-point, away from Γ, VASP relaxed eight defect structures with PBEsol, and then, with r²SCAN, the best at each charge that the defect held. A relaxation stops, often at its first step in the second functional, once it is predicted to gain under 4 meV more in the first or 8 meV in the second, and that gain is counted. One that runs out of steps may have up to 50 meV left. The size correction (after Kumagai and Oba) uses a static permittivity of 20 to 26 by axis.", "Only the nearest neighbours are listed, so longer bonds may be left out.", "A shallow level's depth isn't the hybrid's own, since the model takes its mass and permittivity from the study in r²SCAN."], "caution": "Some of these results are doubtful; see the notes after them.", "values": {"host_band_gap_eV": 1.31, "stable_charges": [1, 0], "transition_levels": [{"charges": "+1/0", "above_valence_band_eV": 1.31, "below_conduction_band_eV": 0.0, "kind": "shallow donor"}]}, "structure": {"origin_choice": 2, "cell": {"a": 4.09, "c": 9.109}, "sites": [["La", "2c", 0.25, 0.25, 0.3662], ["Zn", "2a", 0.75, 0.25, 0], ["As", "2c", 0.25, 0.25, 0.8314], ["O", "2b", 0.75, 0.25, 0.5]], "relaxed_in": "r²SCAN", "starting_structure": "a calculated one from the Materials Project"}, "ground_state": {"method": "r²SCAN", "program": "our DFT code", "energy_above_hull_meV_per_atom": 0, "magnetic_order": "none"}, "notes_on_the_results": {"notes": ["VASP then ran HSE06 on two of the defect's structures and on the perfect cell, with the atoms held. Those are the states that were stable in r²SCAN or might become so, with any other spin that lay lowest in PBEsol but that neither of the two could hold, and the hybrid hasn't tested any other charge. The valence-band top is the perfect cell's highest level, moved by r²SCAN's step from its k-point to the true top, and the gap of 1.3 eV is HSE06's by our DFT code.", "As the Fermi level rises through the gap, the defect's charge goes from +1 to 0. (+1/0) is shallow: no deeper state of its electron was found, and a hydrogen-like model with a calculated band mass of 0.25 free-electron masses binds it by under 0.01 eV. No negative state was found to be stable in the gap.", "Counting from the valence-band top, the study from r²SCAN's energies, in the same gap, has (+1/0) at 1.30 eV.", "At a charge of +1, it has 4 O at 2.06 Å, where La had 4 O at 2.38 Å, and lies 0.4 Å off the site.", "Where Zr has a partly filled d or f shell, its levels are less sure, since its structures and spins come from semilocal functionals, and a hybrid too can misplace such a shell. At a charge of −1 the extra electrons spread widely from each of the search's usual starting structures that settled in PBEsol, whose conduction band lies too low. So three distorted starting structures were relaxed again at a k-point where that band lies 0.68 eV higher. None gave a settled structure with those electrons localised in the gap. A DX centre isn't ruled out.", "The remaining notes are on the crystal's structure and ground state.", "At its size, the gap in r²SCAN is typically 20 to 40% too narrow, by our tests, and can be under half the real one."]}, "run_times": {"this_property": ["Our DFT code, r²SCAN single point (8 atoms, 64 k-points): 7 s on 4 vCPUs (AMD EPYC).", "Our DFT code, HSE06 single point with band energies (8 atoms, 147 k-points, bands at 3 k-points): 74 s on 16 vCPUs (AMD EPYC).", "Our DFT code, r²SCAN single point with band energies (8 atoms, 128 k-points, bands at 4 k-points): 8 s on 4 vCPUs (AMD EPYC).", "Our DFT code, r²SCAN DFPT Γ-point phonons, permittivity and Born charges with their ground state (8 atoms, 144 k-points, 1,152-point k-mesh for the density and further k-points of its own for the field's response): 57 s on 16 vCPUs (AMD EPYC).", "pydefect, finite-size charge corrections, 9 runs: 2 to 3 s each on 4 vCPUs (AMD EPYC), summing to 20 s.", "Its runs, timed or not, include those on the perfect crystal, and the semilocal search for the defect's structures."]}}